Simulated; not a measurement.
{"formula": "Sc3Zr", "space_group": "Imm2", "property": "plasma frequency and Fermi velocity", "method": {"name": "r²SCAN", "program": "The DFT code and BoltzTraP2 26.3.1", "known_error": "In our tests on 28 metals, its plasma frequencies missed the measured ones by 13% in the median and were mostly too high, most of all in the magnets Fe and FeSn, at 1.7 and 2.6 times the measured."}, "notes": ["BoltzTraP2 interpolated the bands from 372 irreducible k-points. The sums over the Fermi surface are at 300 K, without spin–orbit coupling. The plasma frequency is Drude's, unscreened. All electrons are taken to have one mean free path λ, which isn't calculated. Correlations that make electrons heavier are left out.", "These are the figures of the magnetic order that is given, and can change much with that order."], "caution": "The crystal's structure or ground state is in some doubt; see the notes after the results.", "structure": {"cell": {"a": 3.273, "b": 10.348, "c": 5.745}, "sites": [["Sc", "2a", 0, 0, 0], ["Sc", "4d", 0, 0.2497, 0.3244], ["Zr", "2b", 0, 0.5, 0.9884]], "relaxed_in": "r²SCAN", "starting_structure": "a calculated one from the Alexandria database"}, "values": {"plasma_frequency_eV": 2.48, "rms_fermi_velocity_1e5_m_per_s": 2.3, "resistivity_times_mean_free_path_1e-16_ohm_m2": 20.2, "lowest_plasma_frequency_eV": 2.07, "highest_plasma_frequency_eV": 2.76, "resistivity_times_mean_free_path_along_best_axis_1e-16_ohm_m2": 17.9, "resistivity_times_mean_free_path_along_worst_axis_1e-16_ohm_m2": 25.9, "spin_polarisation_of_current_percent": 14}, "ground_state": {"method": "r²SCAN", "program": "dft", "energy_above_hull_meV_per_atom": 19, "magnetic_order": "ferromagnetic"}, "notes_on_the_results": {"notes": ["The plasma frequency is 2.76 eV along b, 2.55 along a and 2.07 along c, with a root mean square of 2.48.", "The resistivity times λ is 17.9 × 10⁻¹⁶ Ω m² along b, 18.6 along a and 25.9 along c, with a harmonic mean of 20.2.", "The mean plasma frequency is 1.87 eV for the majority spin and 1.63 eV for the minority spin, which add in squares. In these sums the two spins have 0.59 and 0.49 states per eV and atom, with root-mean-square velocities of 2.35 and 2.24 × 10⁵ m/s. With one relaxation time, the current's spin polarisation is 14%, in favour of the majority spin.", "The remaining notes are on the crystal's structure and ground state.", "DFT often gives a metal weak moments that the real one lacks, so this one's may not be real."]}, "run_times": {"this_property": ["r²SCAN single point with band energies, 3 runs (4 atoms, 2,400 k-points, spin-polarised): from 32 s (bands at 135 k-points) to 33 s (bands at 320 k-points) on 16 vCPUs (AMD EPYC), summing to 98 s.", "BoltzTraP2, band interpolation and Boltzmann transport, 2 runs (4 atoms, 11 bands): 8 s (135 irreducible k-points) and 9 s (372 irreducible k-points) on 4 vCPUs (AMD EPYC).", "Together these used 27 vCPU-minutes."]}}